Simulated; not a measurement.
{"formula": "Cr2SnGeO8", "space_group": "C2/m", "property": "magnetocrystalline anisotropy and orbital moments", "method": {"name": "r²SCAN with spin–orbit coupling, in the projected form, by second variation", "program": "dft", "known_error": "Our tests hardly cover such a crystal, and so don't give its error. r²SCAN has no unique form for spins that can tilt. On 60 random magnets with small cells, in the DFT code but with older PAW data and coarser k-meshes, the spin–orbit part in its multicollinear form, which we trust less, differed from the projected form's by a median of 21%, and had the other sign for 6. In the projected form, second variation came within 10% of self-consistent runs for 56 of the 58 of those that had both."}, "notes": ["An element's sites are numbered as they come in the structure.", "The remaining notes are on the crystal's structure and ground state.", "r²SCAN+U can choose the wrong magnetic order, or give one to a crystal that really has none.", "With a U, an order of the d orbitals can distort a crystal far more than it really does."], "caution": "Some of these results are doubtful; see the notes after them.", "values": {"anisotropy_constant_MJ_per_m3": 0.036, "anisotropy_energy_meV_per_magnetic_atom": 0.014, "easy_axis": "b", "hard_axis": "[1 0 −0.93]", "direction_is_clear_of_the_known_error": false, "spin_magnetisation_T": 0.38, "orbital_moments_μB": {"spins along b": {"Cr": -0.037, "O1": -0.002}, "spins along [0.80 0 1]": {"Cr": -0.035, "O1": 0.002}}}, "structure": {"cell": {"a": 6.426, "b": 6.365, "c": 5.957, "beta": 91.42}, "sites": [["Cr", "4i", 0.4983, 0, 0.7432], ["Sn", "2a", 0, 0, 0], ["Ge", "2c", 0, 0, 0.5], ["O", "4i", 0.3057, 0, 0.5053], ["O", "4i", 0.3175, 0, 0.0054], ["O", "8j", 0.0008, 0.1981, 0.7323]], "relaxed_in": "r²SCAN+U (U = 1 eV on Cr)", "starting_structure": "a calculated one from the Alexandria database"}, "ground_state": {"method": "r²SCAN+U", "program": "dft", "energy_above_hull_meV_per_atom": 65, "magnetic_order": "ferromagnetic"}, "notes_on_the_results": {"notes": ["These values may be far off, even in sign, since it is an insulator whose Cr has 2 of one spin's d orbitals, and none of the other's, over 80% full.", "Spin–orbit coupling is added to the collinear state by second variation. In r²SCAN the spin moments within atomic spheres are Cr 1.75, O2 −0.06, O1 −0.09 μB. This calculation leaves out the U, so its moments and gap differ from the ground state's. Without spin–orbit coupling, and on a rough k-mesh, the gap is about 0.2 eV.", "The easiest direction comes out as b. Spins along [0.80 0 1] cost 0.0137 meV per magnetic atom more, and along [1 0 −0.93], the hardest, 0.2321. The barrier between the first two is K = 0.036 MJ/m³, to within about 0.001 from the k-points and their smearing. K is less than semilocal functionals usually miss by in an insulator, so which direction is easier isn't settled.", "In meV per magnetic atom, the energy along [0.80 0 1] less that along b is made of +0.0223 from spin–orbit coupling in second variation and −0.0086 from the dipolar fields between the atoms (without a sample's shape). Half the change in each element's spin–orbit energy is Cr +0.0349, Sn +0.0003, Ge −0.0004, O −0.0123. That splits what two elements cause together equally between them, and would add up to the first part if second order were exact.", "Orbital moments are means over a site's atoms, projected on orthogonalised (Löwdin) atomic orbitals, in second variation, and positive where parallel to the atom's spin.", "The anisotropy field 2|K|/M would be 0.237 T and the hardness 0.56, but no field, magnetic hardness or energy product is given as a value, since K's sign isn't settled.", "The dipolar part is summed over the spin density of the run without spin–orbit coupling. It leaves out each atom's field on itself, taking an atom to be all the points that lie nearest to it. With touching spheres as the atoms, it would be −0.0076 meV per magnetic atom, in place of −0.0086.", "In its projected form, r²SCAN sees the spin density only along the direction that is being tested, so a tilt of the spins away from that direction has no exchange field.", "The finest k-mesh has 1,176 points, with a smearing of 0.05 eV. The directions are compared by their free energies at that smearing. The PAW data and the cutoff, of 594 eV, are the defaults of the DFT code.", "The anisotropy is for 0 K, and includes the dipolar energy. We haven't tested the orbital moments against measurements. The anisotropy belongs to the distorted crystal, and can be quite different in space group Cmmm, with which the relaxation began.", "The remaining notes are on the crystal's structure and ground state.", "The crystal's relaxation began in space group Cmmm with 12 atoms in the primitive cell, and didn't keep that symmetry.", "The gap depends on the magnetic order: on the k-points of the final runs in r²SCAN+U, an order with opposed spins at +4.6 meV per Cr has a gap about 0.3 eV wider than the given order's.", "In our tests on oxides of tetravalent or pentavalent Cr, so narrow a gap in r²SCAN with a U was typically a quarter of HSE06's. So it may be several times too narrow, though the only one that we could set against measurement was too wide."]}, "run_times": {"this_property": ["r²SCAN single point (12 atoms, 147 k-points, spin-polarised): 28 s on 4 vCPUs (Intel Xeon).", "NumPy and SciPy, dipolar sum over the spin density: 9 s on 4 vCPUs (Intel Xeon).", "r²SCAN single point with force-theorem magnetic anisotropy, continued from the converged state (12 atoms, 147 k-points, 1,176-point k-mesh for the non-self-consistent bands, spin-polarised): 3.3 min on 4 vCPUs (Intel Xeon).", "Together these used 16 vCPU-minutes."]}}